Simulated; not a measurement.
{"formula": "HfZrRh2Bi2", "space_group": "Pm", "property": "Bader charges", "method": {"name": "r²SCAN, with Bader's analysis of the density", "program": "our DFT code", "known_error": "In our tests on over 100 crystals, our DFT code's and VASP's mean charges of an element differed by 0.01 e in the median, and by about 0.3 e at most, in perchlorates, where our DFT code's match a calculation with all the electrons."}, "notes": ["Sites are numbered by element in the order of the structure's list, and are given only where an element's atoms differ by 0.05 e or more.", "A Bader charge is not an oxidation state: in a salt it's usually smaller, and in an alloy it also counts how the atoms share the space.", "Our own script averages the atoms' charges, and gives any maximum of the density on a bond between two like atoms of a non-metal or metalloid to those atoms.", "The values leave out spin–orbit coupling."], "caution": "The crystal's structure or ground state is in some doubt; see the notes after the results.", "structure": {"cell": {"a": 9.041, "b": 4.52, "c": 13.561, "beta": 109.47}, "sites": [["Hf", "1a", 0, 0, 0], ["Hf", "1a", 0.2497, 0, 0.5003], ["Hf", "1a", 0.4999, 0, 0.0002], ["Hf", "1b", 0.1252, 0.5, 0.7503], ["Zr", "1a", 0.7504, 0, 0.5007], ["Zr", "1b", 0.3748, 0.5, 0.2502], ["Zr", "1b", 0.6252, 0.5, 0.7507], ["Zr", "1b", 0.8751, 0.5, 0.25], ["Rh", "1a", 0.1877, 0, 0.8751], ["Rh", "1a", 0.4365, 0, 0.3759], ["Rh", "1a", 0.688, 0, 0.8765], ["Rh", "1a", 0.9391, 0, 0.3757], ["Rh", "1b", 0.062, 0.5, 0.1239], ["Rh", "1b", 0.311, 0.5, 0.625], ["Rh", "1b", 0.5617, 0.5, 0.1241], ["Rh", "1b", 0.8144, 0.5, 0.6263], ["Bi", "1a", 0.1248, 0, 0.2497], ["Bi", "1a", 0.3747, 0, 0.7503], ["Bi", "1a", 0.6249, 0, 0.2502], ["Bi", "1a", 0.8758, 0, 0.751], ["Bi", "1b", 0.0004, 0.5, 0.5004], ["Bi", "1b", 0.2498, 0.5, 0.9996], ["Bi", "1b", 0.4999, 0.5, 0.5009], ["Bi", "1b", 0.75, 0.5, 0.0003]], "relaxed_in": "r²SCAN", "starting_structure": "a calculated one from the Open Quantum Materials Database"}, "values": {"mean_charges_e": {"Hf": 1.67, "Zr": 1.61, "Rh": -1.35, "Bi": -0.29}, "charges_of_unlike_sites_e": {"Rh1": -1.39, "Rh2": -1.33, "Rh3": -1.36, "Rh4": -1.34, "Rh5": -1.35, "Rh6": -1.37, "Rh7": -1.35, "Rh8": -1.34, "Bi1": -0.29, "Bi2": -0.29, "Bi3": -0.32, "Bi4": -0.29, "Bi5": -0.27, "Bi6": -0.27, "Bi7": -0.3, "Bi8": -0.26}, "mean_basin_volumes_Å3": {"Hf": 15.6, "Zr": 15.6, "Rh": 22.5, "Bi": 27.2}}, "ground_state": {"method": "r²SCAN", "program": "our DFT code", "energy_above_hull_meV_per_atom": 0, "magnetic_order": "none"}, "notes_on_the_results": {"notes": ["The remaining notes are on the crystal's structure and ground state.", "Spin–orbit coupling narrows the gap in r²SCAN little, if at all. In our tests on such compounds of Pb, Bi or Po, that gap was typically 20 to 30% narrower than HSE06's, which may itself be too wide."]}, "run_times": {"this_property": ["Our DFT code, r²SCAN single point with Bader charges (24 atoms, 80 k-points): 55 s on 16 vCPUs (AMD EPYC)."]}}